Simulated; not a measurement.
{"formula": "ScPSe", "space_group": "P4/nmm", "property": "electric field gradients and quadrupole couplings", "method": {"name": "r²SCAN", "program": "dft", "known_error": "In our tests on 74 crystals, 83 quadrupole couplings of various elements lay typically 10% from the measured ones, and within 25% four times in five, though small ones can be far off."}, "notes": ["The gradients are for atoms at rest. Vzz is the tensor's principal value of largest size. A coupling is the size of eQVzz/h, for the isotope's tabulated quadrupole moment Q (Stone, IAEA, INDC(NDS)-0833, 2021)."], "caution": "Some of these results are doubtful; see the notes after them.", "structure": {"origin_choice": 2, "cell": {"a": 3.599, "c": 8.457}, "sites": [["Sc", "2c", 0.25, 0.25, 0.2593], ["P", "2a", 0.75, 0.25, 0], ["Se", "2c", 0.25, 0.25, 0.6297]], "relaxed_in": "r²SCAN", "starting_structure": "a calculated one from the Alexandria database"}, "values": {"sites": {"Sc": {"Vzz_1e21_V_per_m2": 2.05, "asymmetry": 0.0, "Vzz_axis": "along c", "isotope": "45Sc", "quadrupole_coupling_size_MHz": 10.9, "highest_NQR_line_MHz": 2.33}, "P": {"Vzz_1e21_V_per_m2": -12.8, "asymmetry": 0.0}, "Se": {"Vzz_1e21_V_per_m2": -0.93, "asymmetry": 0.0}}}, "ground_state": {"method": "r²SCAN", "program": "dft", "energy_above_hull_meV_per_atom": 83, "magnetic_order": "none"}, "notes_on_the_results": {"notes": ["At P and Se, a coarser mesh of k-points may change the gradient by up to a quarter, or by 0.04 × 10²¹ V/m² where it is small."]}, "run_times": {"this_property": ["r²SCAN single point with electric field gradients (6 atoms, 3,584 k-points): 9 s on 16 vCPUs (AMD EPYC).", "r²SCAN single point with electric field gradients (6 atoms, 1,620 k-points): 36 s on 4 vCPUs (Intel Xeon).", "Together these used 4.8 vCPU-minutes."]}}